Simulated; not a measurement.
{"formula": "Bi2SeS2", "space_group": "Immm", "property": "refractive index and optical absorption", "method": {"name": "r²SCAN+rVV10 by independent particles, moved to HSE06's gap, without excitons, local fields, phonons or spin–orbit coupling", "program": "dft", "known_error": "In our test on PbTe, whose gap spin–orbit coupling nearly closes, this method falsely made it a solar cell of 28% efficiency."}, "notes": ["If p, d or f levels of Bi form a band edge, spin–orbit coupling mixes them, which can shrink the spread between polarisations.", "The onsets share the error of HSE06's gap. In our tests on 56 compounds of Tl, Pb or Bi, HSE06 without spin–orbit coupling missed the measured gap by 0.5 eV on average, and was usually too wide.", "Coordinates of k are in the reciprocal axes of the conventional cell.", "The remaining notes are on the crystal's structure and ground state.", "The ground state's two gaps alone don't show whether spin–orbit coupling has inverted the bands.", "Without spin–orbit coupling, the gap in r²SCAN+rVV10 of a compound of Pb, Bi or Po can be far wider than the real one, as it is in PbTe and Bi₂Te₃.", "With spin–orbit coupling a gap in r²SCAN+rVV10 is usually too narrow, unless the bands are inverted, so it needn't be nearer the real one than the gap without."], "caution": "Some of these results are doubtful; see the notes after them.", "structure": {"cell": {"a": 4.083, "b": 5.559, "c": 12.976}, "sites": [["Bi", "4i", 0, 0, 0.1607], ["Se", "2b", 0, 0.5, 0.5], ["S", "4j", 0.5, 0, 0.3082]], "relaxed_in": "r²SCAN+rVV10", "starting_structure": "a calculated one from the Alexandria database"}, "values": {"refractive_index_at_long_wavelengths": 3.81, "electronic_permittivity": 14.5, "refractive_index_at_589_nm": 4.86, "refractive_index_at_589_nm_by_polarisation": {"along a": 5.61, "along b": 4.2, "along c": 4.79}, "birefringence_at_long_wavelengths": 0.193, "birefringence_at_589_nm": 1.403, "abbe_number": null, "onset_of_direct_absorption_at_1_per_μm_eV": 1.38, "onset_above_band_gap_eV": 0.13, "onset_of_direct_absorption_at_10_per_μm_eV": 1.82, "direct_absorption_at_589_nm_per_μm": 17, "efficiency_of_an_ideal_solar_cell_0.5_μm_thick_by_direct_absorption_percent": 29.3}, "ground_state": {"method": "r²SCAN+rVV10", "program": "dft", "energy_above_hull_meV_per_atom": 81, "magnetic_order": "none"}, "notes_on_the_results": {"notes": ["Spin–orbit coupling takes much of HSE06's gap, so this spectrum, which lacks it, may be far from the real one.", "Every transition is moved up by 0.26 eV, which makes the least direct gap 1.32 eV, as in HSE06. The band gap in HSE06 is 1.25 eV, and without phonons nothing is absorbed between the two.", "The transition across r²SCAN+rVV10's least direct gap, at the zone-boundary point k = (0.5, 0.5, 0), is allowed: its Kane energy 2|p|²/m is 1.94 eV, as a mean over polarisations (0.51 along a, 5.3 along b and 0.00 along c).", "Some polarisation reaches 1 per μm at 1.33 eV, and at 1.54 eV all of them do, a spread of 0.21 eV. By axis, it is first reached at 1.53 eV along a, 1.33 eV along b and 1.54 eV along c.", "Up to 8 eV, the mean ε₂, smoothed, has a peak of 33 at 3.0 eV.", "Light of 589 nm lies above the direct gap, so the index there is the real part of a complex one, which we haven't tested and which can change fast with the wavelength. The mean index rises by 0.4541 from 656 to 486 nm, for an Abbe number of 8.5, which doesn't count, since the crystal absorbs at or near those wavelengths.", "Sunlight (AM1.5G) offers 37.5 mA/cm² above the band gap of 1.25 eV, of which a film 500 nm thick on a mirror, with no reflection at its front, absorbs 33.4 by direct transitions. With only the radiative loss of a perfect absorber with that gap, a film's efficiency would be 29.3%.", "Spin–orbit coupling, which is left out, narrows the least direct gap by 0.88 eV, and may move the onsets by as much. A solar cell's efficiency could be far from this one.", "Spin–orbit coupling may invert these bands, which would make this spectrum's edge false.", "The remaining notes are on the crystal's structure and ground state.", "Another structure of this formula, one built by analogy with a form of Bi₂Te₂Se, in space group R-3m, lies 39 meV per atom below the crystal."]}, "run_times": {"this_property": ["HSE06 single point with band energies (5 atoms, 135 k-points, bands at 10 k-points): 22 s on 16 vCPUs (AMD EPYC).", "r²SCAN+rVV10 single point with independent-particle optics, 2 runs (5 atoms, 135 k-points): 14 s (1 k-point for the optics, 9 empty bands) and 83 s (27 empty bands) on 4 vCPUs (AMD EPYC).", "Together these used 12 vCPU-minutes."]}}